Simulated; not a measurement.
{"formula": "CsV3O6(TeO3)2", "space_group": "P6_3", "property": "effective masses", "method": {"name": "r²SCAN without spin–orbit coupling or phonons, as the bare bands' conductivity masses, averaged over each edge's carriers at 300 K", "program": "The DFT code and BoltzTraP2 26.3.1"}, "notes": ["A carrier's mass is the harmonic mean over directions.", "The distance to the next band is the least at one k-point, among the states within 0.1 eV of the edge.", "Values are capped at 50 mₑ. A heavier mass is only rough, and the interpolation's noise can make it far too light.", "The remaining notes are on the crystal's structure and ground state.", "In a chromate or an alkali metal's vanadate, the gap in r²SCAN can be too wide, as four were by 15 to 23% in our tests."], "caution": "Some of these results are doubtful; see the notes after them.", "values": {"electron_mass_mₑ": 16, "electron_masses_by_direction_mₑ": {"in the ab plane": 29, "along c": 8.0}, "electron_density_of_states_mass_mₑ": 25, "effective_density_of_conduction_states_at_300_K_per_cm3": 3.1e+21, "conduction_bottom_at": "M", "distance_to_the_next_conduction_band_eV": 0.0, "hole_mass_mₑ": 5.5, "hole_masses_by_direction_mₑ": {"in the ab plane": 3.7, "along c": "over 50"}, "hole_density_of_states_mass_mₑ": 16, "effective_density_of_valence_states_at_300_K_per_cm3": 1.6e+21, "valence_top_at": "H", "distance_to_the_next_valence_band_eV": 0.0}, "structure": {"cell": {"a": 7.199, "c": 11.6}, "sites": [["Cs", "2b", "1/3", "2/3", 0.0046], ["V", "6c", 0.1241, 0.3342, 0.6791], ["Te", "2a", 0, 0, 0.4135], ["Te", "2b", "1/3", "2/3", 0.4374], ["O", "6c", 0.0824, 0.5377, 0.6991], ["O", "6c", 0.1174, 0.8688, 0.1482], ["O", "6c", 0.1213, 0.8576, 0.8324], ["O", "6c", 0.1902, 0.7882, 0.5138]], "relaxed_in": "r²SCAN", "starting_structure": "a calculated one from the Materials Project"}, "ground_state": {"method": "r²SCAN", "program": "dft", "energy_above_hull_meV_per_atom": 4, "magnetic_order": "none"}, "notes_on_the_results": {"notes": ["The valence band comes within 0.02 eV of its top at M too.", "Holes, whose edge lies at H: 3.66 mₑ in the ab plane and 640 along c, with a harmonic mean of 5.48. Their band comes within 0.02 eV of that edge at M, where the gap counts as direct. Their density-of-states mass, with all bands and valleys, is 16.2 mₑ. Two bands meet at the edge, to within 5 meV."], "on_the_method": {"known_error": "We have no test on bands as narrow as its electrons' and holes', whose masses depend strongly on the functional, and whose real carriers often hop as small polarons."}}, "run_times": {"this_property": ["r²SCAN single point with band energies, 5 runs (36 atoms, 32 k-points): from 18 s (bands at 24 k-points) to 2.4 min (bands at 320 k-points) on 16 vCPUs (AMD EPYC), summing to 7.0 min.", "r²SCAN single point with band energies (36 atoms, 32 k-points, bands at 2 k-points): 29 s on 4 vCPUs (AMD EPYC).", "BoltzTraP2, band interpolation and Boltzmann transport (36 atoms, 16 bands, 270 irreducible k-points): 5 s on 4 vCPUs (Intel Xeon).", "Together these used 1.9 vCPU-hours."]}}